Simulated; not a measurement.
{"series": "Al(C2H5)(Cp)* → Al(Cp)* + C2H5* (Cp is cyclopentadienyl, C5H5), on the clean faces of conductors", "what_changes": "the face", "about": "These values are gathered from the members' own records, and the series may have further members that aren't given here. A pair of members is compared in the methods that have both. The methods disagree on it if two put it in opposite orders, each by more than any stated margin, and it's otherwise too close to tell if one is within that margin. Signs are counted likewise. A percentage is null where the mean size is within the margin. Agreement between methods doesn't show that they're right.", "quantities": [{"quantity": "the reaction's energy, in eV", "methods_and_checks": ["Plane-wave PAW DFT. rev-vdW-DF2 made the structures and vibrations, from starts that learned potentials proposed, and r²SCAN+rVV10, optB88-vdW and RPBE are single points on those structures. optB88-vdW is close kin to rev-vdW-DF2, so their agreement shows little, and RPBE has no dispersion, so it binds large fragments too weakly. A star marks what is adsorbed. Each fragment is alone in its cell on a clean face, where a film that grows is crowded and rough. Energies are electronic, with no zero-point energy unless they say so. Against 9 binding energies of H, O and small molecules on Ru, Rh and Ir, derived from measurements, the mean absolute error was 0.33 eV (29% of the mean size) in rev-vdW-DF2, 0.49 (43%) in r²SCAN+rVV10, 0.33 (29%) in optB88-vdW and 0.29 (25%) in RPBE. In rev-vdW-DF2, all of them were too strong. RPBE's error is mostly that of NH₃ and two alkanes, which it binds too weakly or not at all. In rev-vdW-DF2, 7 differences between them of over 0.2 eV (0.61 on average) were 25% off, and 100% had the right sign. So rev-vdW-DF2 missed our pass mark (0.2 eV and 25%, with differences under 50% off and 85% right in sign). Trends between faces are barely tested. No measured case had a halogen, a precursor or a large ligand, or was on Mo or a compound. In all 26 whole reactions that were checked against tabulated enthalpies (of metal halides, carbonyls and RuO₄), all four methods put the way from the gaseous precursor to the film too far uphill, by a mean 1.6 to 1.9 eV a molecule (47% to 57% of the mean size). Their spread doesn't show this error, and how it's shared among the steps is unknown."], "members": [{"member": "Al₃Sc(111)", "rev-vdW-DF2": -0.08, "r²SCAN+rVV10": -0.28, "optB88-vdW": 0.02, "RPBE": -0.33}, {"member": "Al₃Ta(110)", "rev-vdW-DF2": 0.13, "r²SCAN+rVV10": 0.26, "optB88-vdW": 0.1, "RPBE": 0.01}, {"member": "Al₃Ti(110)", "rev-vdW-DF2": 0.01, "r²SCAN+rVV10": -0.05, "optB88-vdW": 0.02, "RPBE": -0.29}, {"member": "CoAl(110)", "note": "Al(C2H5)(Cp)* has a ring that lies on the slab, and holds its Al by only one carbon, so it's well on the way to splitting.", "rev-vdW-DF2": 0.38, "r²SCAN+rVV10": 0.42, "optB88-vdW": 0.32, "RPBE": -0.08}, {"member": "D0₂₃-ZrAl₃(110)", "rev-vdW-DF2": -0.11, "r²SCAN+rVV10": -0.15, "optB88-vdW": -0.08, "RPBE": -0.37}, {"member": "IrAl(110)", "note": "Al(C2H5)(Cp)* has a ring that lies on the slab, and holds its Al by only one carbon, so it's well on the way to splitting.", "rev-vdW-DF2": 0.42, "r²SCAN+rVV10": 0.55, "optB88-vdW": 0.26, "RPBE": -0.11}, {"member": "NiAl(100)", "note": "Al(C2H5)(Cp)* has a ring that lies on the slab, and holds its Al by only one carbon, so it's well on the way to splitting. Al(Cp)* has a ring that lies on the slab, and holds its Al by only one carbon, so it's well on the way to splitting.", "rev-vdW-DF2": -0.41, "r²SCAN+rVV10": -0.48, "optB88-vdW": -0.38, "RPBE": -0.26}, {"member": "NiAl(110)", "rev-vdW-DF2": -0.05, "r²SCAN+rVV10": -0.14, "optB88-vdW": -0.02, "RPBE": -0.32}, {"member": "Ni₂Al₃(10-11)", "note": "Al(C2H5)(Cp)* has a ring that lies on the slab, and holds its Al by only one carbon, so it's well on the way to splitting.", "rev-vdW-DF2": -0.1, "r²SCAN+rVV10": -0.08, "optB88-vdW": -0.09, "RPBE": -0.62}, {"member": "RhAl(110)", "note": "Al(C2H5)(Cp)* has a ring that lies on the slab, and holds its Al by only one carbon, so it's well on the way to splitting.", "rev-vdW-DF2": 0.26, "r²SCAN+rVV10": 0.34, "optB88-vdW": 0.13, "RPBE": -0.26}, {"member": "RuAl(100)", "rev-vdW-DF2": 0.44, "r²SCAN+rVV10": 0.65, "optB88-vdW": 0.37, "RPBE": -0.16}, {"member": "RuAl(110)", "note": "Al(C2H5)(Cp)* has a ring that lies on the slab, and holds its Al by only one carbon, so it's well on the way to splitting. Al(Cp)* has a ring that lies on the slab, and holds its Al by only one carbon, so it's well on the way to splitting.", "rev-vdW-DF2": 0.18, "r²SCAN+rVV10": 0.12, "optB88-vdW": 0.34, "RPBE": 0.55}, {"member": "γ-TiAl(110)", "rev-vdW-DF2": -0.01, "r²SCAN+rVV10": -0.03, "optB88-vdW": -0.01, "RPBE": -0.32}, {"member": "η₂-CuAl(001)", "rev-vdW-DF2": -0.1, "r²SCAN+rVV10": -0.02, "optB88-vdW": -0.08, "RPBE": -0.61}, {"member": "θ-CuAl₂(001)", "rev-vdW-DF2": -0.04, "r²SCAN+rVV10": 0.01, "optB88-vdW": 0.03, "RPBE": -0.45}, {"member": "θ-CuAl₂(101)", "rev-vdW-DF2": -0.14, "r²SCAN+rVV10": -0.14, "optB88-vdW": -0.07, "RPBE": -0.48}], "agreement": {"margin": 0.05, "all methods but RPBE": {"on_each_member's_sign": {"agree": 10, "disagree": 0, "too_close_to_tell": 6}, "on_each_pair's_order": {"agree": 82, "disagree": 10, "too_close_to_tell": 28}}, "all methods": {"on_each_member's_sign": {"agree": 5, "disagree": 4, "too_close_to_tell": 7}, "on_each_pair's_order": {"agree": 65, "disagree": 33, "too_close_to_tell": 22}}, "r²SCAN+rVV10 against rev-vdW-DF2": {"on_each_member's_sign": {"agree": 11, "disagree": 0, "too_close_to_tell": 5}, "on_each_pair's_order": {"agree": 91, "disagree": 1, "too_close_to_tell": 28}, "mean_difference": 0.0125, "mean_absolute_difference_as_percent_of_the_mean_size": 44.8, "mean_absolute_difference_in_changes_between_members_as_percent_of_their_mean_size": 44.2}, "optB88-vdW against rev-vdW-DF2": {"on_each_member's_sign": {"agree": 11, "disagree": 0, "too_close_to_tell": 5}, "on_each_pair's_order": {"agree": 89, "disagree": 2, "too_close_to_tell": 29}, "mean_difference": 0.005, "mean_absolute_difference_as_percent_of_the_mean_size": 34.3, "mean_absolute_difference_in_changes_between_members_as_percent_of_their_mean_size": 34.9}, "RPBE against rev-vdW-DF2": {"on_each_member's_sign": {"agree": 7, "disagree": 4, "too_close_to_tell": 5}, "on_each_pair's_order": {"agree": 72, "disagree": 18, "too_close_to_tell": 30}, "mean_difference": -0.305, "mean_absolute_difference_as_percent_of_the_mean_size": 207.0, "mean_absolute_difference_in_changes_between_members_as_percent_of_their_mean_size": 104.4}}}, {"quantity": "the barrier, as the rise from the reactants to the highest of them, the top and the products, in eV", "methods_and_checks": ["Plane-wave PAW DFT. rev-vdW-DF2 made the structures and vibrations, from starts that learned potentials proposed, and r²SCAN+rVV10, optB88-vdW and RPBE are single points on those structures. optB88-vdW is close kin to rev-vdW-DF2, so their agreement shows little, and RPBE has no dispersion, so it binds large fragments too weakly. A star marks what is adsorbed. Each fragment is alone in its cell on a clean face, where a film that grows is crowded and rough. Energies are electronic, with no zero-point energy unless they say so. Against 15 barriers of small molecules on Ru, Rh, Ir and NiAl, derived from measurements (three are those of functionals that match molecular beams, one of them RPBE), the mean absolute error was 0.41 eV (46% of the mean size) in rev-vdW-DF2, 0.50 (55%) in r²SCAN+rVV10, 0.35 (39%) in optB88-vdW and 0.16 (18%) in RPBE. On average rev-vdW-DF2 put the 7 from the gas 0.56 eV (77%) too low, the 5 splittings on the surface 0.29 eV (31%) too low and the 3 recombinations 0.28 eV (22%) too high. In rev-vdW-DF2, 29 differences between them of over 0.2 eV (0.87 on average) were 58% off, and 86% had the right sign. So rev-vdW-DF2 missed our pass mark (0.2 eV and 25%, with differences under 50% off and 85% right in sign). RPBE met it. Trends between faces are barely tested. No measured case had a halogen, a precursor or a large ligand, or was on Mo or a silicide. In all 26 whole reactions that were checked against tabulated enthalpies (of metal halides, carbonyls and RuO₄), all four methods put the way from the gaseous precursor to the film too far uphill, by a mean 1.6 to 1.9 eV a molecule (47% to 57% of the mean size). Their spread doesn't show this error, and how it's shared among the steps is unknown."], "members": [{"member": "Al₃Sc(111)", "rev-vdW-DF2": 0.6, "r²SCAN+rVV10": 0.56, "optB88-vdW": 0.66, "RPBE": 0.6}, {"member": "Al₃Ta(110)", "note": "In DFT a rough band between a minimum of the reactants and one of the products showed no saddle above both, so the top is the highest minimum on it.", "rev-vdW-DF2": 0.2, "r²SCAN+rVV10": 0.26, "optB88-vdW": 0.18, "RPBE": 0.1}, {"member": "Al₃Ti(110)", "note": "On a rigid slab the saddle has no imaginary mode, so its lowest one is left out of the rates.", "rev-vdW-DF2": 0.07, "r²SCAN+rVV10": 0.04, "optB88-vdW": 0.09, "RPBE": 0.09}, {"member": "CoAl(110)", "note": "Al(C2H5)(Cp)* has a ring that lies on the slab, and holds its Al by only one carbon, so it's well on the way to splitting.", "rev-vdW-DF2": 1.03, "r²SCAN+rVV10": 1.07, "optB88-vdW": 1.11, "RPBE": 1.42}, {"member": "D0₂₃-ZrAl₃(110)", "note": "On the lowest proposed path DFT found no saddle, and its start relaxed straight to the products.", "rev-vdW-DF2": 0.0, "r²SCAN+rVV10": 0.0, "optB88-vdW": 0.0, "RPBE": 0.0}, {"member": "IrAl(110)", "note": "On the lowest proposed path DFT found no saddle, and its start relaxed straight to the products. Al(C2H5)(Cp)* has a ring that lies on the slab, and holds its Al by only one carbon, so it's well on the way to splitting. ", "r²SCAN+rVV10": 1.48, "optB88-vdW": 1.08, "RPBE": 0.93}, {"member": "NiAl(100)", "note": "Al(C2H5)(Cp)* has a ring that lies on the slab, and holds its Al by only one carbon, so it's well on the way to splitting. Al(Cp)* has a ring that lies on the slab, and holds its Al by only one carbon, so it's well on the way to splitting.", "rev-vdW-DF2": 0.61, "r²SCAN+rVV10": 0.49, "optB88-vdW": 0.69, "RPBE": 0.94}, {"member": "NiAl(110)", "rev-vdW-DF2": 0.29, "r²SCAN+rVV10": 0.23, "optB88-vdW": 0.33, "RPBE": 0.32}, {"member": "Ni₂Al₃(10-11)", "note": "Al(C2H5)(Cp)* has a ring that lies on the slab, and holds its Al by only one carbon, so it's well on the way to splitting. ", "rev-vdW-DF2": 0.7, "r²SCAN+rVV10": 0.7, "optB88-vdW": 0.72, "RPBE": 0.77}, {"member": "RhAl(110)", "note": "Al(C2H5)(Cp)* has a ring that lies on the slab, and holds its Al by only one carbon, so it's well on the way to splitting.", "rev-vdW-DF2": 1.1, "r²SCAN+rVV10": 1.23, "optB88-vdW": 0.91, "RPBE": 0.81}, {"member": "RuAl(100)", "rev-vdW-DF2": 0.67, "r²SCAN+rVV10": 0.83, "optB88-vdW": 0.63, "RPBE": 0.3}, {"member": "RuAl(110)", "note": "Al(C2H5)(Cp)* has a ring that lies on the slab, and holds its Al by only one carbon, so it's well on the way to splitting. Al(Cp)* has a ring that lies on the slab, and holds its Al by only one carbon, so it's well on the way to splitting.", "rev-vdW-DF2": 0.49, "r²SCAN+rVV10": 0.53, "optB88-vdW": 0.53, "RPBE": 0.77}, {"member": "γ-TiAl(110)", "note": "On a rigid slab the saddle has no imaginary mode, so its lowest one is left out of the rates.", "rev-vdW-DF2": 0.03, "r²SCAN+rVV10": 0.04, "optB88-vdW": 0.02, "RPBE": 0.03}, {"member": "η₂-CuAl(001)", "rev-vdW-DF2": 0.31, "r²SCAN+rVV10": 0.27, "optB88-vdW": 0.37, "RPBE": 0.09}, {"member": "θ-CuAl₂(001)", "rev-vdW-DF2": 0.37, "r²SCAN+rVV10": 0.3, "optB88-vdW": 0.41, "RPBE": 0.58}, {"member": "θ-CuAl₂(101)", "rev-vdW-DF2": 0.56, "r²SCAN+rVV10": 0.56, "optB88-vdW": 0.58, "RPBE": 0.48}]}]}